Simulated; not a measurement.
{"formula": "TiS", "space_group": "P-6m2", "property": "lattice thermal conductivity", "of": {"temperature_K": 300}, "method": {"name": "the phonons' Boltzmann equation with three-phonon, four-phonon and isotope scattering but none by electrons, and wave-like tunnelling between branches, on forces from r²SCAN", "program": "The DFT code, phono3py 4.13 and FourPhonon 1.3, with our own scripts for the force constants", "known_error": "In our test on six metals, against the lattice's part in published calculations that have the electrons' scattering, three came within 15% and three were about 2 to 4 times too high, and four carbides and nitrides that we checked for their high values were 4 to 9 times too high."}, "notes": ["The conductivity is a mean over directions, for the perfect lattice as it is at 0 K, whether or not that survives to this temperature.", "The force constants were fitted to the forces in 86 randomly displaced supercells, without the long-range forces of Born charges, which need a gap.", "In r²SCAN the crystal has no gap, or one of under 0.1 eV. Heat that electrons carry, which is most of a good metal's, is left out, and so is their scattering of phonons. In our test, InAs, InSb and black phosphorus, whose calculated gaps are under 0.1 eV, came within 13% of their measured conductivities. Cu, TiC and θ-TaN came within 15% of the lattice's part in published calculations that have that scattering, but W was 4 times as high. Al was about 2 to 3.5 times as high as published even without it.", "The strongest bonds set the cubic forces' share, which says little of a loosely held atom.", "The carriers' medians are weighted by the heat that each mode carries, and that of the free path needn't be the product of the other two. These medians follow whichever modes still carry the heat, so more scattering can raise them.", "Branches are counted from the lowest at each wavevector.", "The phonons' mesh has 10,143 wavevectors, and a listed mode's share of the heat is that of all its equivalent wavevectors together. The modes nearest Γ also stand for the longer waves that the mesh misses, so their shares, and those of the lowest frequencies, depend on the mesh.", "The grains' walls are taken to scatter every phonon.", "The heat capacity and the diffusivity too are the vibrations' alone.", "The supercells' electrons are smeared by 0.2 eV, which weakens any anomaly that comes from the Fermi surface.", "Wavevectors q are in the reciprocal axes of the conventional cell."], "structure": {"cell": {"a": 3.266, "c": 3.212}, "sites": [["Ti", "1a", 0, 0, 0], ["S", "1d", "1/3", "2/3", 0.5]], "relaxed_in": "r²SCAN", "starting_structure": "a calculated one from the Materials Project"}, "values": {"conductivity_W_per_m_K": 65, "conductivity_by_axis_W_per_m_K": {"a": 54, "b": 54, "c": 89}, "isotopically_pure_conductivity_W_per_m_K": 79, "conductivity_in_100_nm_grains_W_per_m_K": 36, "lattice_thermal_diffusivity_mm2_per_s": 27, "isochoric_heat_capacity_MJ_per_m3_K": 2.38, "heat_carriers": {"median_free_path_nm": 61, "median_speed_km_per_s": 4.3, "median_lifetime_ps": 13, "percent_of_heat_capacity_that_carries_half_the_heat": 7.0}, "frequency_below_which_heat_is_carried_cm-1": {"50%": 182, "90%": 269}, "percent_of_heat_by_frequency_cm-1": {"0 to 50": 12, "50 to 100": 13, "100 to 150": 13, "150 to 200": 23, "200 to 250": 24, "250 to 300": 10, "300 to 350": 5, "over 350": 1}, "percent_of_heat_by_branch": {"1": 36, "2": 24, "3": 33, "4": 4, "5": 3, "6": 0}, "modes_that_carry_the_most_heat": [{"branch": 3, "at": "q = (1/21, 0, 0)", "equivalent_wavevectors": 6, "frequency_cm-1": 42, "speed_km_per_s": 7.5, "lifetime_ps": 290, "percent_of_heat": 3.9}, {"branch": 1, "at": "q = (1/21, 0, 1/23)", "equivalent_wavevectors": 12, "frequency_cm-1": 35, "speed_km_per_s": 4.8, "lifetime_ps": 350, "percent_of_heat": 3.2}, {"branch": 1, "at": "q = (1/21, 0, 0)", "equivalent_wavevectors": 6, "frequency_cm-1": 24, "speed_km_per_s": 4.3, "lifetime_ps": 390, "percent_of_heat": 1.8}, {"branch": 3, "at": "q = (0, 0, 1/23)", "equivalent_wavevectors": 2, "frequency_cm-1": 40, "speed_km_per_s": 8.8, "lifetime_ps": 300, "percent_of_heat": 1.5}, {"branch": 3, "at": "q = (1/21, 1/21, 0)", "equivalent_wavevectors": 6, "frequency_cm-1": 72, "speed_km_per_s": 7.2, "lifetime_ps": 100, "percent_of_heat": 0.9}, {"branch": 3, "at": "q = (2/21, 0, 0)", "equivalent_wavevectors": 6, "frequency_cm-1": 83, "speed_km_per_s": 7.3, "lifetime_ps": 87, "percent_of_heat": 0.7}, {"branch": 3, "at": "q = (1/21, 0, 1/23)", "equivalent_wavevectors": 12, "frequency_cm-1": 61, "speed_km_per_s": 8.5, "lifetime_ps": 22, "percent_of_heat": 0.6}, {"branch": 1, "at": "q = (1/21, 1/21, 2/23)", "equivalent_wavevectors": 12, "frequency_cm-1": 63, "speed_km_per_s": 4.6, "lifetime_ps": 92, "percent_of_heat": 0.6}], "heat_capacity_weighted_anharmonic_linewidth_percent_of_frequency": 0.21, "cubic_forces_at_classical_thermal_displacements_percent_of_harmonic": 14, "four_phonon_percent_of_heat_carrying_phonons_scattering": 7, "tunnelling_percent_of_conductivity": 0}, "measured": ["Measured on TiS (α): thermal conductivity 4.81 W/(m K)."], "ground_state": {"method": "r²SCAN", "program": "dft", "energy_above_hull_meV_per_atom": 0, "magnetic_order": "none"}, "notes_on_the_results": {"notes": ["The conductivity would be 10% higher without four-phonon scattering, and 9% lower in the relaxation-time approximation.", "Our own correction for the longest sound waves, which phono3py's mesh samples poorly, gives 5% of the conductivity.", "A separate calculation of its harmonic spectrum, by frozen waves, found no imaginary mode at its own wavevectors."]}, "run_times": {"this_property": ["Drawing of randomly displaced supercells: 1 s on 4 vCPUs (Intel Xeon).", "r²SCAN single point, 90 runs: from 7 s (18 atoms, 72 k-points) to 36 s (30 atoms, 108 k-points) on 16 vCPUs, summing to 22 min.", "phono3py and FourPhonon, phonon Boltzmann transport with three-phonon scattering and randomly sampled four-phonon processes, after a fit of force constants to given forces (2 atoms, 10,143 three-phonon q-points): 9.3 min on 16 vCPUs (AMD EPYC).", "Together these used 8.4 vCPU-hours."]}}